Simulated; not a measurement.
{"formula": "Zn2SiO4", "space_group": "R-3", "property": "a calculation that gave no result", "of": {"calculation": "band gap's change with temperature"}, "method": {"name": "the non-adiabatic theory of Allen, Heine and Cardona, with r²SCAN's electrons and harmonic phonons from displaced atoms in a supercell", "program": "VASP 6.6.1, and our DFT code for the ground state and the response to a field"}, "notes": ["The remaining notes are on the crystal's structure and ground state.", "The gap in r²SCAN is typically 20 to 30% too narrow, by our tests."], "structure": {"cell": {"a": 13.944, "c": 9.288}, "sites": [["Zn", "18f", 0.0171, 0.2095, 0.0844], ["Zn", "18f", 0.0222, 0.2144, 0.4184], ["Si", "18f", 0.0155, 0.2114, 0.7504], ["O", "18f", 0.0035, 0.3219, 0.7488], ["O", "18f", 0.0771, 0.2058, 0.8965], ["O", "18f", 0.0821, 0.208, 0.6068], ["O", "18f", 0.1049, 0.2153, 0.2501]], "relaxed_in": "r²SCAN", "starting_structure": "a measured one from the Crystallography Open Database"}, "ground_state": {"method": "r²SCAN", "program": "our DFT code", "energy_above_hull_meV_per_atom": 0, "magnetic_order": "none"}, "notes_on_the_results": {"notes": ["In r²SCAN a phonon branch is imaginary or nearly so between the wave vectors that were calculated. Either the crystal is close to a distortion or the interpolation fails, and harmonic averages can't be trusted."]}, "run_times": {"this_calculation": ["Our DFT code, r²SCAN single point (42 atoms, 3×3×3 k-mesh): 21 s on 4 vCPUs (Intel Xeon).", "Our DFT code, r²SCAN single point, 7 runs (42 atoms, 100 k-points): 12 to 44 s each on 16 vCPUs (Intel Xeon), summing to 3.0 min.", "Our DFT code, r²SCAN DFPT permittivity and Born charges with their ground state (42 atoms, 3×3×3 k-mesh, 4×4×4 k-mesh for the field's response in a reduced basis): 82 s on one H100 GPU.", "The learned potential PET-OMAD, relaxation, and quasi-harmonic phonons in supercells (42-atom unit cell): 3.1 min on 16 vCPUs (AMD EPYC).", "Our DFT code, r²SCAN single point with band energies, 7 runs (42 atoms, 3×3×3 k-mesh, bands at 28 k-points): 17 to 50 s each on 16 vCPUs (Intel Xeon), summing to 3.2 min.", "The learned potential PET-MAD, relaxation, and quasi-harmonic phonons in supercells (42-atom unit cell): 4.6 min on 16 vCPUs (Intel Xeon)."]}}